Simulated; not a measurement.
{"reaction": "MgCp(OEt) → MgCp + OEt", "what": "Loss of OEt from (cyclopentadienyl)(ethoxo)magnesium as a radical, in the gas", "ligands": {"Cp": "cyclopentadienyl", "OEt": "ethoxo"}, "about": "Each species is calculated as one uncharged molecule in vacuum, in its lowest form found, whatever its form in a real solid, liquid or vapour. Molecules are chosen to fill series, and some have never been made.", "series": ["Loss of X from MgCpX as a radical, in the gas", "Loss of OEt from Mg(OEt)Z as a radical, in the gas"], "method": {"program": "The DFT code, in Gaussian basis sets, with all electrons and scalar relativity (X2C).", "structures": "Shapes, conformers and spins were searched with the learned potential OrbMol-v2. The lowest few of each spin were then relaxed in PBE0-D3(BJ), which also gave the harmonic vibrations. That used x2c-TZVPPall on C and H, and the energies' basis on other atoms.", "energies": "Single points on those structures, each with a search for lower electronic states, in x2c-TZVPPall (quadruple zeta from K on) with added diffuse functions, and with no counterpoise correction. Open shells are unrestricted, and so is a singlet where that lowers it. Each species has the spin that is lowest in ωB97M-V, which is the main method. ωB97M(2) is a double hybrid.", "CCSD(T)": "On restricted Hartree–Fock orbitals, in x2c-TZVPPall, plus MP2's change on going to x2c-QZVPPall with added diffuse functions. Hf to Hg instead have cc-pwCVTZ-PP and cc-pwCVQZ-PP, with core potentials. The valence is correlated, with any shells just under it, and the rest is frozen. It isn't extrapolated to a complete basis.", "thermal_terms": "An ideal gas at 1 bar, of rigid rotors with PBE0-D3(BJ)'s unscaled harmonic vibrations. The entropy of modes under about 100 cm⁻¹ is damped by Grimme's formula. Only one conformer counts, so entropies and free energies of floppy molecules are rough. All the methods share these terms, and the spin–orbit shift.", "charges_and_bond_orders": "Intrinsic charges and spin populations come from the DFT code's own form of intrinsic atomic orbitals, and bond orders are Wiberg–Mayer indices in similar orbitals.", "spin_orbit_coupling": "Only degenerate radicals' first-order lowering is counted, from their PBE0 orbitals, or for a free atom from the DFT code's built-in PBE atom."}, "check_against_measurements": "This reaction counts as unchecked, as the check had too few cases like it. On 36 measured main-group bond enthalpies (nearly all to H, halogens or alkyls, and none of them to Ga or In), ωB97M-V is off by a mean of 10 kJ/mol (3.1%), and passes the marks that were set beforehand.", "check_of_the_search": "Of 139 random reactions that were searched again, with 2.5 times the effort and other random starts, 0 of 263 species and 2 of 32 saddles came out over 4 kJ/mol lower. The largest fall in a barrier was 41 kJ/mol (13%). The reaction enthalpies moved by a mean of 0.1 kJ/mol (0.04%). That leaves out 1 whose repeat hadn't ended.", "products_less_reactants": {"enthalpy_at_298_K_kJ_per_mol": {"ωB97M-V": 396.5, "PBE0-D3(BJ)": 366.5, "r²SCAN-D4": 367.8, "ωB97M(2)": 383.8, "CCSD(T)": 403.3}, "agreement": "The 5 values agree on its sign. They span 37 kJ/mol, or 9% of ωB97M-V's.", "its_parts_kJ_per_mol": {"ωB97M-V electronic energy": 410.2, "spin–orbit shift": 0.0, "PBE0-D3(BJ) zero-point energy": -14.2, "heating to 298 K": 0.5}, "PBE0-D3(BJ)_entropy_at_298_K_J_per_mol_K": 154, "ωB97M-V_Gibbs_energy_at_1_bar_kJ_per_mol": {"298 K": 351, "500 K": 316, "700 K": 282}, "D3(BJ)_dispersion's_part_of_PBE0's_value_kJ_per_mol": 6.5}, "the_broken_bond_in_PBE0-D3(BJ)": {"ligand": "OEt", "distances_Å": {"Mg–O": 1.768}, "bond_order": 0.33, "relaxed_force_constant_N_per_m": 304, "ligand's_intrinsic_charge_e": -0.86, "ligand's_Bader_charge_e": -0.89, "electronic_energy_to_part_the_unrelaxed_fragments_kJ_per_mol": 386, "their_relaxation_afterwards_kJ_per_mol": {"the rest": -2, "the ligand": -5}}, "ceilings_on_the_rate": {"method": "A rough ceiling, as no path was searched: the equilibrium constant, times the rate at which the two products would rejoin if every collision of hard spheres 5 Å across did so, and at most kT/h. A barrier to rejoining, a change of spin or the need to line up makes the real rate lower, perhaps by powers of ten. It's the forward rate alone, in the high-pressure limit, so a small molecule at a reactor's pressure can be far slower, and a surface far faster. The rates aren't checked against measurements, and an error of 10 kJ/mol changes one 8-fold at 300 °C. The methods share their entropies, whose error can be tenfold too, and isn't in the spread.", "200 °C": {"log10_of_the_rate_per_s": {"ωB97M-V": -25.6, "PBE0-D3(BJ)": -22.3, "r²SCAN-D4": -22.4, "ωB97M(2)": -24.2, "CCSD(T)": -26.3}, "spread_across_methods_in_powers_of_ten": 4.1, "in_ωB97M-V": {"set_by": "the products' parting", "ΔH_kJ_per_mol": 395, "log10_of_the_prefactor_of_exp(−ΔH/RT)_per_s": 18.1}}, "300 °C": {"log10_of_the_rate_per_s": {"ωB97M-V": -17.9, "PBE0-D3(BJ)": -15.1, "r²SCAN-D4": -15.3, "ωB97M(2)": -16.7, "CCSD(T)": -18.5}, "spread_across_methods_in_powers_of_ten": 3.4, "in_ωB97M-V": {"set_by": "the products' parting", "ΔH_kJ_per_mol": 395, "log10_of_the_prefactor_of_exp(−ΔH/RT)_per_s": 18.1}}, "400 °C": {"log10_of_the_rate_per_s": {"ωB97M-V": -12.5, "PBE0-D3(BJ)": -10.1, "r²SCAN-D4": -10.2, "ωB97M(2)": -11.5, "CCSD(T)": -13.0}, "spread_across_methods_in_powers_of_ten": 2.9, "in_ωB97M-V": {"set_by": "the products' parting", "ΔH_kJ_per_mol": 394, "log10_of_the_prefactor_of_exp(−ΔH/RT)_per_s": 18.1}}}, "species": [{"species": "MgCp(OEt)", "name": "(cyclopentadienyl)(ethoxo)magnesium", "formula": "C7H10MgO", "spin": "singlet", "starts_relaxed": {"by the learned potential": 32, "by DFT, until clearly higher": 2}, "in_PBE0-D3(BJ)": {"bonds_to_the_centre": [{"ligand": "Cp", "count": 1, "binds": "by 5 of its 5 possible donor atoms", "distances_Å": {"Mg–C": [2.301, 2.301, 2.303, 2.304, 2.305]}, "sum_of_those_bonds'_orders": 0.29, "ligand's_intrinsic_charge_e": -0.9}, {"ligand": "OEt", "count": 1, "distances_Å": {"Mg–O": 1.768}, "bond_order": 0.33, "relaxed_force_constant_N_per_m": 304, "ligand's_intrinsic_charge_e": -0.86}], "angles_degrees": {"Cp–Mg–O": [179]}, "centre's_charge_e": {"intrinsic": 1.76, "Bader": 1.73}, "dipole_moment_D": 1.25, "highest_filled_level_eV": -6.66, "orbital_gap_eV": 6.13, "zero_point_energy_kJ_per_mol": 402.8, "entropy_at_298_K_J_per_mol_K": 420, "strongest_harmonic_infrared_bands_[cm⁻¹,km/mol]": [[806, 270], [1276, 441], [2953, 139], [2969, 57], [3110, 90]], "atoms_Å": "Mg 0.000 0.000 0.000; C -1.227 1.565 1.156; C -0.526 2.236 0.126; C -1.000 1.749 -1.115; C -1.995 0.777 -0.852; C -2.136 0.664 0.552; H -1.106 1.729 2.217; H 0.224 3.001 0.263; H -0.675 2.076 -2.092; H -2.563 0.233 -1.592; H -2.830 0.019 1.071; C 1.443 -3.404 -0.996; C 2.060 -2.350 -0.094; O 1.258 -1.242 0.044; H 1.267 -2.997 -1.995; H 0.484 -3.738 -0.592; H 2.096 -4.276 -1.092; H 3.041 -2.065 -0.505; H 2.263 -2.802 0.889"}}, {"species": "MgCp", "name": "(cyclopentadienyl)magnesium", "formula": "C5H5Mg", "spin": "doublet", "⟨S²⟩_in_ωB97M-V": 0.75, "starts_relaxed": {"by the learned potential": 24, "by DFT, until clearly higher": 1}, "in_PBE0-D3(BJ)": {"bonds_to_the_centre": [{"ligand": "Cp", "count": 1, "binds": "by 5 of its 5 possible donor atoms", "distances_Å": {"Mg–C": [2.349, 2.349, 2.351, 2.352, 2.353]}, "sum_of_those_bonds'_orders": 0.27, "ligand's_intrinsic_charge_e": -0.94}], "centre's_charge_e": {"intrinsic": 0.94, "Bader": 0.89}, "centre's_intrinsic_spin_population": 0.94, "dipole_moment_D": 0.46, "highest_filled_level_eV": -4.89, "orbital_gap_eV": 2.96, "zero_point_energy_kJ_per_mol": 219.4, "entropy_at_298_K_J_per_mol_K": 295, "strongest_harmonic_infrared_bands_[cm⁻¹,km/mol]": [[383, 48], [802, 247], [1033, 30], [1156, 8], [1470, 5]], "atoms_Å": "Mg 0.000 0.000 0.000; C -0.815 2.184 -0.316; C 0.221 2.251 0.643; C 1.426 1.867 0.013; C 1.135 1.562 -1.337; C -0.250 1.758 -1.540; H -1.852 2.436 -0.150; H 0.114 2.563 1.672; H 2.402 1.834 0.474; H 1.850 1.255 -2.087; H -0.779 1.628 -2.472"}}, {"species": "OEt", "name": "ethoxyl radical", "formula": "C2H5O", "smiles": "CC[O]", "spin": "doublet", "⟨S²⟩_in_ωB97M-V": 0.754}], "run_times": ["search over shapes, conformers and spins, with the learned potential OrbMol-v2, 3 runs (8 to 19 atoms): 19 to 110 s each on 4 vCPUs (AMD EPYC).", "PBE0-D3(BJ) relaxations and vibrations, in the DFT code (19 atoms): 198 s on 8 vCPUs (AMD EPYC).", "single points in four functionals, with PBE0's charges and bond orders, in the DFT code (19 atoms): 104 s on 8 vCPUs (AMD EPYC).", "PBE0-D3(BJ) relaxations and vibrations, in the DFT code, 2 runs (8 to 11 atoms): 45 to 46 s each on 4 vCPUs (AMD EPYC).", "single points in four functionals, with PBE0's charges and bond orders, in the DFT code, 2 runs (8 to 11 atoms): 31 to 67 s each on 4 vCPUs (AMD EPYC).", "CCSD(T) in a triple-zeta basis, and MP2 in a quadruple-zeta one, in the DFT code, 2 runs (11 to 19 atoms): 84 to 655 s each on 16 vCPUs (AMD EPYC, Intel Xeon).", "CCSD(T) in a triple-zeta basis, and MP2 in a quadruple-zeta one, in the DFT code (8 atoms): 27 s on 8 vCPUs (AMD EPYC).", "PBE0-D3(BJ) single points of the two unrelaxed fragments, in the DFT code (11 atoms): 9 s on 4 vCPUs (AMD EPYC)."]}